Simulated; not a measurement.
{"formula": "RhF4", "space_group": "P2_1/c", "property": "effective masses", "method": {"name": "r²SCAN+rVV10 without spin–orbit coupling or phonons, as the bare bands' conductivity masses, averaged over each edge's carriers at 300 K", "program": "The DFT code and BoltzTraP2 26.3.1"}, "notes": ["The layers lie in the bc plane.", "A carrier's mass is the harmonic mean over directions.", "The distance to the next band is the least at one k-point, among the states within 0.1 eV of the edge.", "The moments are held in their order, which a real crystal may have lost at 300 K. Another order, even of nearly the same energy, can halve or double a heavy mass.", "Values are capped at 50 mₑ. A heavier mass is only rough, and the interpolation's noise can make it far too light.", "The remaining notes are on the crystal's structure and ground state.", "Without a U, the gap in r²SCAN+rVV10 of a compound with moments on an open d shell can be several times too narrow.", "r²SCAN+rVV10 can choose the wrong magnetic order, or give one to a crystal that really has none."], "caution": "Some of these results are doubtful; see the notes after them.", "structure": {"cell": {"a": 5.455, "b": 4.623, "c": 5.436, "beta": 118.87}, "sites": [["Rh", "2a", 0, 0, 0], ["F", "4e", 0.1716, 0.238, 0.3449], ["F", "4e", 0.3153, 0.7332, 0.6435]], "relaxed_in": "r²SCAN+rVV10", "starting_structure": "a calculated one from the Alexandria database"}, "values": {"electron_mass_mₑ": 9.0, "electron_masses_by_direction_mₑ": {"along c": 5.7, "along b": 6.4, "normal to the bc plane": "over 50"}, "electron_mass_within_layers_mₑ": 6.0, "electron_density_of_states_mass_mₑ": 8.3, "effective_density_of_conduction_states_at_300_K_per_cm3": 6e+20, "distance_to_the_next_conduction_band_of_its_spin_eV": 0.13, "hole_mass_mₑ": 15, "hole_masses_by_direction_mₑ": {"along c": 7.9, "along b": 15, "normal to the bc plane": "over 50"}, "hole_mass_within_layers_mₑ": 10, "hole_density_of_states_mass_mₑ": 17, "effective_density_of_valence_states_at_300_K_per_cm3": 1.7e+21, "distance_to_the_next_valence_band_of_its_spin_eV": 0.0}, "ground_state": {"method": "r²SCAN+rVV10", "program": "dft", "energy_above_hull_meV_per_atom": 40, "magnetic_order": "antiferromagnetic"}, "notes_on_the_results": {"notes": ["Electrons: 5.67 mₑ along c, 6.38 along b and 610 normal to the bc plane, with a harmonic mean of 8.97. Within the layers the mass runs from 5.67 mₑ along c to 6.38 along b, with a harmonic mean of 6.01. Their density-of-states mass, with all bands and valleys, is 8.34 mₑ. At the edge's own wavevector, the next band of its spin lies 0.27 eV higher. Among the states within 0.1 eV of the edge, that vertical distance falls to about 0.13 eV.", "Holes: 7.89 mₑ along c, 15.3 along b and over 480 normal to the bc plane, with a harmonic mean of 15.4. Within the layers the mass runs from 7.89 mₑ along c to 15.3 along b, with a harmonic mean of 10.4. Their density-of-states mass, with all bands and valleys, is 16.7 mₑ. At the edge's own wavevector, the next band of its spin lies 0.19 eV lower. Among the states within 0.1 eV of the edge, that vertical distance falls to zero.", "The gap of these bands, 0.22 eV, is well under HSE06's, 1.80, so their edges may be other states than the real ones, or have other shapes.", "The magnetic cell is twice as large as the crystal's primitive cell. That folds the bands, so the next band can be the same one, brought from another wavevector.", "The remaining notes are on the crystal's structure and ground state.", "The crystal lies 40 meV per atom above another structure of this formula, one built by analogy with a form of IrF₄, in space group Fdd2.", "The ground state leaves out spin–orbit coupling, which is strong on Rh, and can change or remove the moments, and with them the order and any gap."], "on_the_method": {"known_error": "We have no test on magnets or on bands as narrow as its electrons' and holes', whose masses depend strongly on the functional, and whose real carriers often hop as small polarons."}}, "run_times": {"this_property": ["r²SCAN+rVV10 single point with band energies, 6 runs (20 atoms, 360 k-points, spin-polarised): from 23 s (bands at 1 k-point) to 59 s (bands at 320 k-points) on 16 vCPUs (AMD EPYC), summing to 3.9 min.", "BoltzTraP2, band interpolation and Boltzmann transport (20 atoms, 14 bands, 453 irreducible k-points): 11 s on 4 vCPUs (AMD EPYC).", "Together these used 63 vCPU-minutes."]}}